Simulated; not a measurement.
{"film": "hydrogenated amorphous silicon, with 10% H", "guest": "Al", "method": "Plane-wave PAW DFT in our DFT code, at Γ, in fixed periodic cells with one added atom of the guest. Many starts were proposed by a learned potential, and r²SCAN found every structure here, with a cutoff of 330 eV, coarse grids and a held total spin. Energies are single points at those structures, with a free spin and the program's search for lower electronic states, in r²SCAN, r²SCAN+rVV10 and PBEsol at 570 eV, and in HSE06 and DD-PBE0 at 510 eV. (The cutoffs are smooth, and the program's warnings quote their upper ends, 10% higher.) Another method may prefer another site, spin or path than r²SCAN's. DD-PBE0 is PBE0 with 1/ε∞ of exact exchange, here 0.09. A full shell with a wide gap was tested for a magnetic state only in r²SCAN. There is no spin–orbit coupling, and no thermal or zero-point term. A cell's highest filled and lowest empty Kohn–Sham levels are given where they lie at the guest, shifted for its images, which can put them outside the gap.", "cells": "The film is modelled by 6 periodic cells, with no surface, which were chosen from 20 for a low energy, a wide gap and few dangling bonds. First learned NEP potentials quenched them from the melt at a median rate of about 20 K/ps and a chosen density, with springs against gas molecules, and the learned PET-MAD-S 1.6 annealed those. r²SCAN, in an earlier build of our DFT code, then aged each by keeping whichever of over 100 local disturbances lowered it, and r²SCAN+rVV10 relaxed it to zero stress. This record uses 3 of them.", "check_against_measurements": "We found no measured energy of solution or charge level to check these against. Ten ions' bonds in silica, two silicate glasses and As₂Se₃ were a mean of 3.7% from those in X-ray absorption, and mostly too long, which missed our mark of 3%. The measured ions have compensating charges nearby, which these lack, and six are in a glass of another composition.", "known_errors": "Cells scatter by a median 0.14 eV, and in 10 trials another seed's first search moved the stablest energy by a mean of 0.15 eV (each about 6% of a typical one), and at worst by 0.65 eV. In cells four times as large, 9 energies at charge +1 moved by a mean of 0.02 eV (about 1%), 16 at +2 by 0.10 eV (2%), and 10 at higher charges by 0.25 eV (5%), and at worst by 0.53 eV. About a tenth of charged sites have a potential that is centred away from the guest, and can be further off. VASP's r²SCAN, at the same structures, differed from 21 energies of solution by a mean of 0.04 eV (1.5%). A search twice as hard found a site over 0.1 eV lower for 16 of 81 charges, and ended that much higher for 3. Real films have rarer and deeper sites, and other defects, than a few small cells do, and their density may differ.", "film_alone": {"atoms_in_a_cell": {"H": 12, "Si": 108}, "density_g_per_cm3": 2.16, "r²SCAN_permittivity_at_Γ_as_a_median_of_three_cells": {"static": 11.52, "optical": 11.04}, "gap_at_Γ_eV": {"r²SCAN": 1.27, "r²SCAN+rVV10": 1.26, "PBEsol": 1.04, "HSE06": 1.65, "DD-PBE0": 1.51}}, "definitions": "An energy of solution is that of moving one atom from its own crystal (fcc Al, relaxed in each semilocal method on a dense mesh), or from the vacuum, to the lowest site found in a cell. Any electrons go to or from the middle of that method's gap. A real contact sets another Fermi level, and each eV higher adds the charge × 1 eV, so a negative energy needn't mean that the metal dissolves. A charge is the whole cell's, and needn't be the guest's oxidation state. Its images are corrected by Kumagai and Oba's scheme. Charges from 0 to +3 were tried. A learned potential relaxed over 100 starts in a cell, in its voids and its bonds, and at each charge r²SCAN relaxed the lowest few and some others. The guest replaces no atom, so a slow reaction with the film could end lower. A charge has values only if r²SCAN leaves no loose electron, hole or spin in the film in at least half of the cells, though the film's own bonds may take up or give a pair of electrons. A level under 0 or over the gap lies in a band. Two of the film's atoms count as bonded up to 0.33 Å over their covalent radii's sum, unless both are Si, Ge, B or P and they share two or more N, O or C neighbours. A bond is listed as broken or made only if their distance also changes by over 0.5 Å, and a metal's contacts with metals, Si or Ge aren't listed.", "stablest_charge_at_mid-gap": {"r²SCAN": "+1", "r²SCAN+rVV10": "+1", "PBEsol": "+1", "HSE06": "+1", "DD-PBE0": "+1"}, "its_mean_energy_of_solution_eV": {"from_its_crystal": {"r²SCAN": 0.0, "r²SCAN+rVV10": -0.09, "PBEsol": -0.07}, "from_the_free_atom": {"r²SCAN": -3.59, "r²SCAN+rVV10": -3.83, "PBEsol": -3.88, "HSE06": -3.45, "DD-PBE0": -3.41}}, "references'_moments_μB": {"the_free_atom": 1.0}, "methods_agree_on": {"the_sign_from_its_crystal": true, "the_sign_from_the_free_atom": true}, "by_charge": {"+1": {"mean_from_its_crystal_eV": {"r²SCAN": 0.0, "r²SCAN+rVV10": -0.09, "PBEsol": -0.07}, "mean_from_the_free_atom_eV": {"r²SCAN": -3.59, "r²SCAN+rVV10": -3.83, "PBEsol": -3.88, "HSE06": -3.45, "DD-PBE0": -3.41}, "r²SCAN_lowest_sites": {"cell 1": {"from_its_crystal_eV": 0.01, "charge_correction_in_that_eV": 0.11, "film's_bonds_changed": {"broken": {"Si–Si": 2}, "made": {"Si–Si": 1}}, "neighbours_Å": "Si 2.42, Si 2.52, Si 2.60, Si 2.61", "cell's_moment_μB": 0, "atoms_within_3.6_Å_of_the_guest_xyz": "Si -1.22 -1.65 1.29; Si 0.77 1.61 1.79; Si -2.58 0.16 0.27; Si 0.22 -1.34 -2.23; Si -2.00 2.27 -0.80; Si 2.82 0.46 1.88"}, "cell 2": {"from_its_crystal_eV": 0.68, "charge_correction_in_that_eV": 0.08, "film's_bonds_changed": {"broken": {"Si–Si": 2}, "made": {"Si–Si": 1}}, "neighbours_Å": "Si 2.43, Si 2.56, Si 2.61, Si 2.73, Si 2.75", "cell's_moment_μB": 0, "atoms_within_3.6_Å_of_the_guest_xyz": "Si 1.99 0.75 1.18; Si -0.84 2.03 -1.30; Si -0.77 -2.23 1.11; Si -2.34 -0.30 1.37; Si 0.38 -2.54 -0.98; Si -1.75 1.94 1.99; Si 0.61 2.52 2.05; Si 3.00 1.70 -0.70"}, "cell 3": {"from_its_crystal_eV": -0.69, "charge_correction_in_that_eV": 0.12, "film's_bonds_changed": {"broken": {"Si–H": 2, "Si–Si": 9}, "made": {"Si–H": 2, "Si–Si": 8}}, "neighbours_Å": "H 1.81, Si 2.38, Si 2.40, Si 2.83", "cell's_moment_μB": 0, "atoms_within_3.6_Å_of_the_guest_xyz": "H 0.07 -1.69 -0.64; Si -2.07 0.51 1.06; Si 0.78 0.66 -2.18; Si 0.95 -2.31 0.49; Si 1.69 -0.70 2.16; Si -1.34 2.70 0.78; Si 0.62 2.60 1.94; H 0.32 2.01 -2.63; Si 2.88 1.32 -1.44; H -1.38 -2.65 -1.87; Si 2.72 2.17 0.76"}}}}, "charges_with_no_value": {"0": "In r²SCAN much of the spin lies in the film, away from the guest, in most or all of the cells.", "+2": "In r²SCAN a hole lies in the film, or in a new bond between its anions, in most or all of the cells.", "+3": "In r²SCAN a hole lies in the film, or in a new bond between its anions, in most or all of the cells."}, "doubts": ["Some of these results are doubtful; see the notes after them."], "notes_on_the_results": {"doubts": ["The search found the cell lower at mid-gap at charge 0, which has no value.", "At charge +1 in cell 3, the film ends 0.98 eV lower in r²SCAN once the guest is taken out again, and that gain isn't counted.", "At charge +1, the cells' sites rank quite differently in PBEsol than in r²SCAN, so the mean there is probably too high, and its levels unsure."]}, "run_times": ["the guest's starting places, by geometry alone, 3 runs: 12 to 14 s each on 4 vCPUs (AMD EPYC).", "relaxations with a learned potential, and not DFT, 24 runs (121 atoms): 2 to 20 s each on one shared H100.", "relaxations at each charge, in r²SCAN at the searches' cutoff, in our DFT code, 3 runs (121 atoms): 57 to 83 s each on one H200.", "single points in r²SCAN, then r²SCAN+rVV10, then PBEsol, with the search for lower states, in our DFT code, 6 runs (120 to 121 atoms): 88 to 174 s each on 8 vCPUs (AMD EPYC).", "single points in HSE06, then DD-PBE0, with the search for lower states, in our DFT code, 6 runs (120 to 121 atoms): 24 to 35 s each on one H200.", "relaxations of the film with the guest taken out, in r²SCAN at the searches' cutoff, in our DFT code, 3 runs (120 atoms): 147 to 715 s each on 4 vCPUs (AMD EPYC, Intel Xeon).", "single points in r²SCAN, with the search for lower states, in our DFT code, 3 runs (120 atoms): 76 to 189 s each on 8 vCPUs (AMD EPYC, Intel Xeon).", "relaxations at each charge, in r²SCAN at the searches' cutoff, in our DFT code: 3 s on 4 vCPUs (AMD EPYC).", "the free atom in r²SCAN, in our DFT code (1 atoms): 227 s on 8 vCPUs (AMD EPYC).", "the free atom in r²SCAN+rVV10, in our DFT code (1 atoms): 298 s on 8 vCPUs (AMD EPYC).", "the free atom in PBEsol, in our DFT code (1 atoms): 52 s on 8 vCPUs (AMD EPYC).", "the free atom in HSE06, in our DFT code (1 atoms): 107 s on 8 vCPUs (AMD EPYC).", "the free atom in DD-PBE0, in our DFT code (1 atoms): 132 s on 8 vCPUs (AMD EPYC).", "the guest's own crystal, relaxed in r²SCAN, in our DFT code (1 atoms): 9 s on 8 vCPUs (AMD EPYC).", "the guest's own crystal, relaxed in r²SCAN+rVV10, in our DFT code (1 atoms): 8 s on 8 vCPUs (AMD EPYC).", "the guest's own crystal, relaxed in PBEsol, in our DFT code (1 atoms): 6 s on 8 vCPUs (AMD EPYC)."]}